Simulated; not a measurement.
{"formula": "ZrPdSi", "space_group": "Pnma", "property": "a calculation that gave no result", "of": {"calculation": "a search for hops in a learned potential", "settings": {"ion": "Pd", "by": "vacancy"}}, "method": {"name": "a search for hops in a learned potential, for the crystal as relaxed in r²SCAN", "program": "UPET 0.3.1, and the DFT code"}, "structure": {"cell": {"a": 6.637, "b": 3.898, "c": 7.614}, "sites": [["Zr", "4c", 0.026, 0.25, 0.1807], ["Pd", "4c", 0.1427, 0.25, 0.5616], ["Si", "4c", 0.2612, 0.25, 0.8774]], "relaxed_in": "r²SCAN", "starting_structure": "a calculated one from the Materials Project"}, "ground_state": {"method": "r²SCAN", "program": "dft", "energy_above_hull_meV_per_atom": 0, "magnetic_order": "none"}, "notes_on_the_results": {"notes": ["No barrier is given for Pd by vacancies, since the lowest path that was found between Pd's own sites needs a hop of 2.88 Å, while Si's lie 2.48 Å from them, so that a cycle of jumps through those, which isn't tried, may be lower. So DFT had no sound path to calculate. The search ran in the learned potential PET-MAD, in a supercell of 48 atoms that repeats every 10.1 Å, with the crystal's lattice held. The vacancy and its saddles were then relaxed again in a cell of 288 atoms (17.2 Å), whose energies are given. Energies are counted from the vacancy's lowest form. The lowest hops are one of 2.88 Å, with its saddle at 2.32 eV; one of 3.90 Å along b, at 4.70 eV; one of 4.39 Å in the ac plane, at 4.98 eV. Of 7 candidate hops, 3 were followed to a saddle. The search dropped 4 of the 7 beforehand, for lying over about 5 eV halfway or for sliding to another resting place. As the potential relaxes them, without DFT, the hops that it followed to a saddle cross the crystal along b at 2.32 eV, which fails a check and may be far off. That figure doesn't count as a value. Every barrier, place, length and energy here, but the perfect crystal's, comes from structures that the learned potential relaxed and DFT didn't. Within one search, any second potential only recalculates the energies, with no atom moved, and its figures aren't given here."]}, "run_times": {"this_calculation": ["The learned potential PET-MAD, relaxations and nudged elastic bands for a vacancy's hops, then single points of the smaller cell in PET-OMat (47 atoms, at least 3 paths, minima and saddles relaxed again with 287 atoms): 5.7 min on 16 vCPUs (AMD EPYC)."]}}